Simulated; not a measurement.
{"material": "amorphous Y₀.₈Nb₀.₂O₁.₇ on GaN", "family": "amorphous insulators on GaN and silicon carbide", "design": {"channel": "GaN", "host": "Y", "guest": "Nb", "share": 0.2, "nitrogen": 0}, "what": "one periodic stack of amorphous Y₀.₈Nb₀.₂O₁.₇ and GaN(0001), with two interfaces", "formula": "Ga120Nb8Y32H18N120O77", "method": "Quenched from the melt with the learned potential PET-MAD, and partly relaxed in r²SCAN with the channel's inner planes held. The barriers use this stack's line-up, HSE06 edges for the channel, and dielectric-dependent PBE0 edges for the vibrating glass. The channel is two mirrored halves, whose backs are capped with hydrogen and face each other across a gap.", "check_against_measurements": {"summary": "Barriers for holes were compared with 18 photoemission values from three groups, mostly of simple oxides on GaN. A change of insulator within one group's values was 0.63 eV off, against 1.03 eV for predicting no change, but among the metal oxides alone it was hardly better than predicting no change. Barriers for electrons failed the same check (1.6 eV off, no better than no change), and oxynitrides, the interface's own dipole and the other properties are unchecked.", "properties": {"barrier for holes": {"bar": "missed, with an error in a change of 0.63 eV, where 0.5 was allowed and predicting no change gives 1.03", "least_change_taken_as_resolved": "0.65 eV"}}, "failed": {"barrier for electrons": "an error in a change of 1.63 eV, against a bar of 0.50 and 1.60 for predicting no change"}}, "known_limit": "Against 12 measured cases on GaN and SiC, ten of this method's conduction edges were within about 0.8 eV, as often high as low. MgO's was about 3 eV too low, and that of an oxide of Al and Ti 1.5 eV too high. So a change in the barrier for electrons between insulators was no better than predicting none.", "caveats": ["By our own rule, a cell is partly crystallised if its cations' strongest Bragg peak is over half a perfect crystal's. Glassy ones have 0.15 to 0.4 of it, and some lie between.", "The hybrid's gaps of these glasses can miss those of real films by about 2 eV either way. Silica's is 9.9 eV against a measured 8.9 (Afanas'ev and Stesmans, 2000), and MgO's barriers on GaN are 2.3 eV for holes and 0.1 for electrons, against a measured 1.2 and 2.8 (Supardan and colleagues, 2019)."], "quench_ps": 13.8, "partly_crystallised": false, "strongest_bragg_peak_of_the_cations": 0.459, "barriers_ev": {"electrons": 0.829, "holes": 1.62}, "r2scan_gap_at_one_k_point_ev": 2.405, "largest_force_left_ev_angstrom": 0.354, "structure_from_learned_potential": {"lattice_angstrom": [[9.567, 5.524, 0.0], [-9.567, 5.524, 0.0], [0.0, 0.0, 46.327]], "sites_fractional": [["Ga", 0.9887, 0.4906, 0.6065], ["Ga", 0.159, 0.8294, 0.608], ["Ga", 0.9939, 0.0036, 0.606], ["Ga", 0.1671, 0.3333, 0.6047], ["Ga", 0.333, 0.6658, 0.607], ["Ga", 0.3194, 0.1576, 0.604], ["Ga", 0.4985, 0.501, 0.6048], ["Ga", 0.6651, 0.8314, 0.606], ["Ga", 0.4897, 0.9987, 0.6075], ["Ga", 0.6462, 0.3245, 0.6055], ["Ga", 0.8301, 0.6639, 0.604], ["Ga", 0.8232, 0.1632, 0.6062], ["N", 0.1603, 0.6609, 0.5938], ["N", 0.3241, 0.9923, 0.5914], ["N", 0.1594, 0.1647, 0.5905], ["N", 0.3326, 0.5022, 0.5916], ["N", 0.4976, 0.8341, 0.5932], ["N", 0.486, 0.3291, 0.5912], ["N", 0.6645, 0.6664, 0.5909], ["N", 0.8263, 0.9993, 0.5919], ["N", 0.6571, 0.1635, 0.5922], ["N", 0.822, 0.4912, 0.5925], ["N", 0.996, 0.8346, 0.5925], ["N", 0.9947, 0.3284, 0.5923], ["Ga", 0.1661, 0.6662, 0.5507], ["Ga", 0.3323, 0.9983, 0.5497], ["Ga", 0.1657, 0.1663, 0.549], ["Ga", 0.3334, 0.5007, 0.5496], ["Ga", 0.4998, 0.8337, 0.5505], ["Ga", 0.4983, 0.333, 0.5492], ["Ga", 0.6664, 0.6671, 0.5492], ["Ga", 0.8326, 1.0, 0.5498], ["Ga", 0.6653, 0.1658, 0.55], ["Ga", 0.832, 0.4985, 0.5498], ["Ga", 0.0005, 0.8343, 0.5501], ["Ga", 0.9992, 0.3325, 0.55], ["N", 0.0, 0.5, 0.5358], ["N", 0.1667, 0.8333, 0.5358], ["N", 0.0, 0.0, 0.5358], ["N", 0.1667, 0.3333, 0.5358], ["N", 0.3333, 0.6667, 0.5358], ["N", 0.3333, 0.1667, 0.5358], ["N", 0.5, 0.5, 0.5358], ["N", 0.6667, 0.8333, 0.5358], ["N", 0.5, 0.0, 0.5358], ["N", 0.6667, 0.3333, 0.5358], ["N", 0.8333, 0.6667, 0.5358], ["N", 0.8333, 0.1667, 0.5358], ["Ga", 0.0, 0.5, 0.4935], ["Ga", 0.1667, 0.8333, 0.4935], ["Ga", 0.0, 0.0, 0.4935], ["Ga", 0.1667, 0.3333, 0.4935], ["Ga", 0.3333, 0.6667, 0.4935], ["Ga", 0.3333, 0.1667, 0.4935], ["Ga", 0.5, 0.5, 0.4935], ["Ga", 0.6667, 0.8333, 0.4935], ["Ga", 0.5, 0.0, 0.4935], ["Ga", 0.6667, 0.3333, 0.4935], ["Ga", 0.8333, 0.6667, 0.4935], ["Ga", 0.8333, 0.1667, 0.4935], ["N", 0.1667, 0.6667, 0.4797], ["N", 0.3333, 1.0, 0.4797], ["N", 0.1667, 0.1667, 0.4797], ["N", 0.3333, 0.5, 0.4797], ["N", 0.5, 0.8333, 0.4797], ["N", 0.5, 0.3333, 0.4797], ["N", 0.6667, 0.6667, 0.4797], ["N", 0.8333, 1.0, 0.4797], ["N", 0.6667, 0.1667, 0.4797], ["N", 0.8333, 0.5, 0.4797], ["N", 0.0, 0.8333, 0.4797], ["N", 1.0, 0.3333, 0.4797], ["Ga", 0.1667, 0.6667, 0.4375], ["Ga", 0.3333, 1.0, 0.4375], ["Ga", 0.1667, 0.1667, 0.4375], ["Ga", 0.3333, 0.5, 0.4375], ["Ga", 0.5, 0.8333, 0.4375], ["Ga", 0.5, 0.3333, 0.4375], ["Ga", 0.6667, 0.6667, 0.4375], ["Ga", 0.8333, 1.0, 0.4375], ["Ga", 0.6667, 0.1667, 0.4375], ["Ga", 0.8333, 0.5, 0.4375], ["Ga", 0.0, 0.8333, 0.4375], ["Ga", 1.0, 0.3333, 0.4375], ["N", 0.0, 0.5, 0.4236], ["N", 0.1667, 0.8333, 0.4236], ["N", 0.0, 0.0, 0.4236], ["N", 0.1667, 0.3333, 0.4236], ["N", 0.3333, 0.6667, 0.4236], ["N", 0.3333, 0.1667, 0.4236], ["N", 0.5, 0.5, 0.4236], ["N", 0.6667, 0.8333, 0.4236], ["N", 0.5, 0.0, 0.4236], ["N", 0.6667, 0.3333, 0.4236], ["N", 0.8333, 0.6667, 0.4236], ["N", 0.8333, 0.1667, 0.4236], ["Ga", 0.0, 0.5, 0.3814], ["Ga", 0.1667, 0.8333, 0.3814], ["Ga", 0.0, 0.0, 0.3814], ["Ga", 0.1667, 0.3333, 0.3814], ["Ga", 0.3333, 0.6667, 0.3814], ["Ga", 0.3333, 0.1667, 0.3814], ["Ga", 0.5, 0.5, 0.3814], ["Ga", 0.6667, 0.8333, 0.3814], ["Ga", 0.5, 0.0, 0.3814], ["Ga", 0.6667, 0.3333, 0.3814], ["Ga", 0.8333, 0.6667, 0.3814], ["Ga", 0.8333, 0.1667, 0.3814], ["N", 0.1667, 0.6667, 0.3676], ["N", 0.3333, 1.0, 0.3676], ["N", 0.1667, 0.1667, 0.3676], ["N", 0.3333, 0.5, 0.3676], ["N", 0.5, 0.8333, 0.3676], ["N", 0.5, 0.3333, 0.3676], ["N", 0.6667, 0.6667, 0.3676], ["N", 0.8333, 1.0, 0.3676], ["N", 0.6667, 0.1667, 0.3676], ["N", 0.8333, 0.5, 0.3676], ["N", 0.0, 0.8333, 0.3676], ["N", 1.0, 0.3333, 0.3676], ["H", 0.3333, 1.0, 0.3456], ["H", 0.1667, 0.1667, 0.3456], ["H", 0.3333, 0.5, 0.3456], ["H", 0.5, 0.8333, 0.3456], ["H", 0.6667, 0.6667, 0.3456], ["H", 0.6667, 0.1667, 0.3456], ["H", 0.8333, 0.5, 0.3456], ["H", 0.0, 0.8333, 0.3456], ["H", 1.0, 0.3333, 0.3456], ["Ga", 0.0073, 0.4972, 0.0002], ["Ga", 0.1736, 0.827, 0.0028], ["Ga", 0.993, 0.9981, 0.997], ["Ga", 0.1759, 0.3367, 0.9993], ["Ga", 0.3407, 0.6678, 0.0003], ["Ga", 0.3214, 0.1546, 0.0002], ["Ga", 0.507, 0.502, 0.001], ["Ga", 0.6693, 0.8352, 0.0005], ["Ga", 0.5033, 0.0061, 0.9992], ["Ga", 0.6682, 0.3328, 0.9999], ["Ga", 0.843, 0.6686, 0.9993], ["Ga", 0.835, 0.1655, 0.9981], ["N", 0.1714, 0.6603, 0.0151], ["N", 0.3356, 0.9978, 0.0149], ["N", 0.1609, 0.1639, 0.013], ["N", 0.3403, 0.5021, 0.0141], ["N", 0.5022, 0.8373, 0.0135], ["N", 0.4953, 0.3274, 0.0126], ["N", 0.6748, 0.6683, 0.0137], ["N", 0.8337, 0.0001, 0.014], ["N", 0.6705, 0.1688, 0.0137], ["N", 0.8388, 0.4994, 0.013], ["N", 0.0072, 0.8364, 0.013], ["N", 0.0059, 0.3317, 0.0132], ["Ga", 0.1671, 0.6652, 0.0567], ["Ga", 0.3344, 0.0001, 0.0565], ["Ga", 0.1651, 0.1659, 0.0554], ["Ga", 0.3337, 0.5001, 0.0561], ["Ga", 0.5003, 0.8343, 0.0558], ["Ga", 0.4992, 0.3321, 0.0555], ["Ga", 0.6682, 0.6673, 0.0559], ["Ga", 0.8341, 0.0007, 0.0557], ["Ga", 0.6676, 0.1667, 0.0556], ["Ga", 0.8343, 0.5001, 0.0556], ["Ga", 0.0007, 0.8345, 0.0555], ["Ga", 0.0006, 0.3326, 0.0554], ["N", 0.0, 0.5, 0.0699], ["N", 0.1667, 0.8333, 0.0699], ["N", 0.0, 0.0, 0.0699], ["N", 0.1667, 0.3333, 0.0699], ["N", 0.3333, 0.6667, 0.0699], ["N", 0.3333, 0.1667, 0.0699], ["N", 0.5, 0.5, 0.0699], ["N", 0.6667, 0.8333, 0.0699], ["N", 0.5, 0.0, 0.0699], ["N", 0.6667, 0.3333, 0.0699], ["N", 0.8333, 0.6667, 0.0699], ["N", 0.8333, 0.1667, 0.0699], ["Ga", 0.0, 0.5, 0.1121], ["Ga", 0.1667, 0.8333, 0.1121], ["Ga", 0.0, 0.0, 0.1121], ["Ga", 0.1667, 0.3333, 0.1121], ["Ga", 0.3333, 0.6667, 0.1121], ["Ga", 0.3333, 0.1667, 0.1121], ["Ga", 0.5, 0.5, 0.1121], ["Ga", 0.6667, 0.8333, 0.1121], ["Ga", 0.5, 0.0, 0.1121], ["Ga", 0.6667, 0.3333, 0.1121], ["Ga", 0.8333, 0.6667, 0.1121], ["Ga", 0.8333, 0.1667, 0.1121], ["N", 0.1667, 0.6667, 0.1259], ["N", 0.3333, 1.0, 0.1259], ["N", 0.1667, 0.1667, 0.1259], ["N", 0.3333, 0.5, 0.1259], ["N", 0.5, 0.8333, 0.1259], ["N", 0.5, 0.3333, 0.1259], ["N", 0.6667, 0.6667, 0.1259], ["N", 0.8333, 1.0, 0.1259], ["N", 0.6667, 0.1667, 0.1259], ["N", 0.8333, 0.5, 0.1259], ["N", 0.0, 0.8333, 0.1259], ["N", 1.0, 0.3333, 0.1259], ["Ga", 0.1667, 0.6667, 0.1682], ["Ga", 0.3333, 1.0, 0.1682], ["Ga", 0.1667, 0.1667, 0.1682], ["Ga", 0.3333, 0.5, 0.1682], ["Ga", 0.5, 0.8333, 0.1682], ["Ga", 0.5, 0.3333, 0.1682], ["Ga", 0.6667, 0.6667, 0.1682], ["Ga", 0.8333, 1.0, 0.1682], ["Ga", 0.6667, 0.1667, 0.1682], ["Ga", 0.8333, 0.5, 0.1682], ["Ga", 0.0, 0.8333, 0.1682], ["Ga", 1.0, 0.3333, 0.1682], ["N", 0.0, 0.5, 0.182], ["N", 0.1667, 0.8333, 0.182], ["N", 0.0, 0.0, 0.182], ["N", 0.1667, 0.3333, 0.182], ["N", 0.3333, 0.6667, 0.182], ["N", 0.3333, 0.1667, 0.182], ["N", 0.5, 0.5, 0.182], ["N", 0.6667, 0.8333, 0.182], ["N", 0.5, 0.0, 0.182], ["N", 0.6667, 0.3333, 0.182], ["N", 0.8333, 0.6667, 0.182], ["N", 0.8333, 0.1667, 0.182], ["Ga", 0.0, 0.5, 0.2242], ["Ga", 0.1667, 0.8333, 0.2242], ["Ga", 0.0, 0.0, 0.2242], ["Ga", 0.1667, 0.3333, 0.2242], ["Ga", 0.3333, 0.6667, 0.2242], ["Ga", 0.3333, 0.1667, 0.2242], ["Ga", 0.5, 0.5, 0.2242], ["Ga", 0.6667, 0.8333, 0.2242], ["Ga", 0.5, 0.0, 0.2242], ["Ga", 0.6667, 0.3333, 0.2242], ["Ga", 0.8333, 0.6667, 0.2242], ["Ga", 0.8333, 0.1667, 0.2242], ["N", 0.1667, 0.6667, 0.2381], ["N", 0.3333, 1.0, 0.2381], ["N", 0.1667, 0.1667, 0.2381], ["N", 0.3333, 0.5, 0.2381], ["N", 0.5, 0.8333, 0.2381], ["N", 0.5, 0.3333, 0.2381], ["N", 0.6667, 0.6667, 0.2381], ["N", 0.8333, 1.0, 0.2381], ["N", 0.6667, 0.1667, 0.2381], ["N", 0.8333, 0.5, 0.2381], ["N", 0.0, 0.8333, 0.2381], ["N", 1.0, 0.3333, 0.2381], ["H", 0.3333, 1.0, 0.2601], ["H", 0.1667, 0.1667, 0.2601], ["H", 0.3333, 0.5, 0.2601], ["H", 0.5, 0.8333, 0.2601], ["H", 0.6667, 0.6667, 0.2601], ["H", 0.6667, 0.1667, 0.2601], ["H", 0.8333, 0.5, 0.2601], ["H", 0.0, 0.8333, 0.2601], ["H", 1.0, 0.3333, 0.2601], ["O", 0.8105, 0.1698, 0.6464], ["Y", 0.8604, 0.6538, 0.7253], ["O", 0.4077, 0.466, 0.7298], ["O", 0.1902, 0.3395, 0.6438], ["O", 0.0552, 0.2287, 0.8878], ["O", 0.2154, 0.5092, 0.9131], ["O", 0.6688, 0.819, 0.6466], ["Y", 0.8459, 0.4834, 0.9345], ["O", 0.2992, 0.8618, 0.7735], ["Y", 0.0717, 0.9361, 0.6737], ["O", 0.8283, 0.5726, 0.7987], ["O", 0.6607, 0.8361, 0.9611], ["Y", 0.0158, 0.2905, 0.9315], ["O", 0.8854, 0.307, 0.7848], ["O", 0.0335, 0.4995, 0.959], ["O", 0.1574, 0.9701, 0.8958], ["O", 0.9865, 0.7113, 0.8538], ["Y", 0.7362, 0.7318, 0.9339], ["O", 0.5362, 0.6819, 0.6922], ["Y", 0.2039, 0.8227, 0.8743], ["Y", 0.6635, 0.1587, 0.7363], ["O", 0.1065, 0.5392, 0.8255], ["O", 0.5872, 0.1243, 0.7829], ["Nb", 0.033, 0.0415, 0.8045], ["O", 0.4332, 0.2321, 0.7458], ["Y", 0.3615, 0.057, 0.7978], ["Y", 0.1067, 0.9134, 0.9406], ["O", 0.5254, 0.5248, 0.6447], ["Y", 0.4741, 0.1977, 0.9382], ["O", 0.1855, 0.791, 0.9634], ["O", 0.7098, 0.7243, 0.7494], ["Nb", 0.0819, 0.4154, 0.792], ["O", 0.5858, 0.2872, 0.6448], ["O", 0.3509, 0.6692, 0.9593], ["O", 0.1254, 0.3444, 0.7565], ["O", 0.6777, 0.6576, 0.8443], ["O", 0.1553, 0.0678, 0.8354], ["O", 0.3495, 0.7617, 0.7082], ["O", 0.3456, 0.6699, 0.6478], ["O", 0.7276, 0.55, 0.905], ["Y", 0.1497, 0.6326, 0.6684], ["Y", 0.4909, 0.7074, 0.7352], ["Nb", 0.4169, 0.1505, 0.6723], ["O", 0.5261, 0.1834, 0.8938], ["O", 0.4679, 0.9966, 0.6472], ["O", 0.4003, 0.3547, 0.9135], ["Y", 0.5742, 0.7699, 0.8662], ["O", 0.5878, 0.837, 0.8155], ["Nb", 0.8036, 0.6326, 0.8682], ["O", 0.1153, 0.2966, 0.8176], ["O", 0.0534, 0.6684, 0.9119], ["O", 0.6601, 0.5276, 0.6998], ["O", 0.7274, 0.4138, 0.7422], ["O", 0.5735, 0.1651, 0.6961], ["Y", 0.3537, 0.4683, 0.6758], ["Y", 0.5329, 0.8834, 0.9341], ["O", 0.8496, 0.1757, 0.9596], ["O", 0.7343, 0.1979, 0.8362], ["Y", 0.7269, 0.6943, 0.7964], ["Y", 0.2229, 0.2323, 0.7342], ["O", 0.1273, 0.8005, 0.6475], ["Y", 0.492, 0.3331, 0.8687], ["O", 0.6433, 0.96, 0.8921], ["O", 0.8141, 0.6549, 0.6439], ["O", 0.8542, 0.2612, 0.7078], ["O", 0.6613, 0.3462, 0.9602], ["O", 0.892, 0.0173, 0.8324], ["O", 0.1514, 0.4375, 0.6937], ["Nb", 0.38, 0.4898, 0.9331], ["O", 0.9674, 0.4683, 0.6467], ["Y", 0.7153, 0.1807, 0.8813], ["O", 0.0443, 0.1056, 0.7057], ["Y", 0.8571, 0.9457, 0.7316], ["O", 0.2798, 0.1026, 0.9614], ["O", 0.282, 0.9981, 0.696], ["O", 0.9002, 0.0454, 0.7746], ["Y", 0.3457, 0.3642, 0.8061], ["O", 0.2115, 0.1482, 0.7805], ["O", 0.9651, 0.9679, 0.9575], ["Nb", 0.5532, 0.418, 0.7402], ["O", 0.5156, 0.6607, 0.9115], ["O", 0.0342, 0.6272, 0.7087], ["O", 0.9698, 0.8527, 0.7972], ["O", 0.5201, 0.529, 0.9608], ["O", 0.4732, 0.2589, 0.8225], ["Y", 0.0261, 0.4369, 0.729], ["O", 0.2667, 0.8727, 0.8291], ["Y", 0.7656, 0.3149, 0.6688], ["Y", 0.0156, 0.0287, 0.8731], ["O", 0.6508, 0.9463, 0.7279], ["O", 0.2821, 0.1062, 0.6427], ["O", 0.3528, 0.6829, 0.8573], ["O", 0.5044, 0.0306, 0.9594], ["O", 0.3709, 0.2774, 0.6902], ["Y", 0.0497, 0.7, 0.8049], ["O", 0.8322, 0.8123, 0.8893], ["O", 0.7175, 0.4402, 0.8548], ["O", 0.3263, 0.8107, 0.912], ["O", 0.8754, 0.3424, 0.9068], ["O", 0.2198, 0.3636, 0.9591], ["Y", 0.0049, 0.2161, 0.6695], ["O", 0.0864, 0.5758, 0.7692], ["O", 0.8656, 0.6734, 0.9593], ["O", 0.0314, 0.8608, 0.7342], ["O", 0.5552, 0.4742, 0.7794], ["O", 0.9937, 0.0323, 0.6452], ["Nb", 0.687, 0.6687, 0.6682], ["Y", 0.187, 0.4395, 0.8624], ["Y", 0.7436, 0.0618, 0.8049], ["O", 0.3622, 0.4161, 0.8516], ["Y", 0.2156, 0.8305, 0.7308], ["O", 0.8449, 0.8043, 0.6925], ["Y", 0.3576, 0.7363, 0.8118], ["Y", 0.7031, 0.3441, 0.8082], ["O", 0.3217, 0.5449, 0.7914], ["Y", 0.5159, 0.8629, 0.6727], ["Nb", 0.1926, 0.6603, 0.9352]]}, "structure_after_r2scan": {"lattice_angstrom": [[9.567, 5.524, 0.0], [-9.567, 5.524, 0.0], [0.0, 0.0, 46.327]], "sites_fractional": [["Ga", 0.9907, 0.4907, 0.607], ["Ga", 0.1612, 0.8297, 0.6062], ["Ga", 0.9961, 0.0026, 0.6055], ["Ga", 0.168, 0.3324, 0.6049], ["Ga", 0.3343, 0.6641, 0.6076], ["Ga", 0.3236, 0.1608, 0.6038], ["Ga", 0.5027, 0.5015, 0.6052], ["Ga", 0.6664, 0.8319, 0.6077], ["Ga", 0.4908, 0.9972, 0.608], ["Ga", 0.6491, 0.3234, 0.6063], ["Ga", 0.833, 0.6678, 0.6056], ["Ga", 0.8251, 0.1635, 0.6063], ["N", 0.1625, 0.6603, 0.5937], ["N", 0.3275, 0.9945, 0.5915], ["N", 0.1614, 0.1646, 0.5904], ["N", 0.3353, 0.5013, 0.5921], ["N", 0.4989, 0.8332, 0.5939], ["N", 0.4905, 0.3305, 0.5913], ["N", 0.6672, 0.6684, 0.5917], ["N", 0.8274, 0.9985, 0.5924], ["N", 0.6583, 0.1618, 0.5923], ["N", 0.8241, 0.494, 0.5936], ["N", 0.9976, 0.8347, 0.592], ["N", 0.9964, 0.3289, 0.5924], ["Ga", 0.1664, 0.6655, 0.5506], ["Ga", 0.333, 0.9989, 0.5497], ["Ga", 0.1658, 0.1663, 0.549], ["Ga", 0.3339, 0.5007, 0.5498], ["Ga", 0.5002, 0.8337, 0.5508], ["Ga", 0.499, 0.3333, 0.5493], ["Ga", 0.667, 0.6676, 0.5497], ["Ga", 0.8322, 0.9997, 0.5501], ["Ga", 0.6653, 0.1655, 0.5501], ["Ga", 0.8321, 0.4991, 0.5504], ["Ga", 0.0001, 0.834, 0.5498], ["Ga", 0.9995, 0.3327, 0.55], ["N", 0.0, 0.5, 0.5358], ["N", 0.1667, 0.8333, 0.5358], ["N", 0.0, 0.0, 0.5358], ["N", 0.1667, 0.3333, 0.5358], ["N", 0.3333, 0.6667, 0.5358], ["N", 0.3333, 0.1667, 0.5358], ["N", 0.5, 0.5, 0.5358], ["N", 0.6667, 0.8333, 0.5358], ["N", 0.5, 0.0, 0.5358], ["N", 0.6667, 0.3333, 0.5358], ["N", 0.8333, 0.6667, 0.5358], ["N", 0.8333, 0.1667, 0.5358], ["Ga", 0.0, 0.5, 0.4935], ["Ga", 0.1667, 0.8333, 0.4935], ["Ga", 0.0, 0.0, 0.4935], ["Ga", 0.1667, 0.3333, 0.4935], ["Ga", 0.3333, 0.6667, 0.4935], ["Ga", 0.3333, 0.1667, 0.4935], ["Ga", 0.5, 0.5, 0.4935], ["Ga", 0.6667, 0.8333, 0.4935], ["Ga", 0.5, 0.0, 0.4935], ["Ga", 0.6667, 0.3333, 0.4935], ["Ga", 0.8333, 0.6667, 0.4935], ["Ga", 0.8333, 0.1667, 0.4935], ["N", 0.1667, 0.6667, 0.4797], ["N", 0.3333, 1.0, 0.4797], ["N", 0.1667, 0.1667, 0.4797], ["N", 0.3333, 0.5, 0.4797], ["N", 0.5, 0.8333, 0.4797], ["N", 0.5, 0.3333, 0.4797], ["N", 0.6667, 0.6667, 0.4797], ["N", 0.8333, 1.0, 0.4797], ["N", 0.6667, 0.1667, 0.4797], ["N", 0.8333, 0.5, 0.4797], ["N", 0.0, 0.8333, 0.4797], ["N", 1.0, 0.3333, 0.4797], ["Ga", 0.1667, 0.6667, 0.4375], ["Ga", 0.3333, 1.0, 0.4375], ["Ga", 0.1667, 0.1667, 0.4375], ["Ga", 0.3333, 0.5, 0.4375], ["Ga", 0.5, 0.8333, 0.4375], ["Ga", 0.5, 0.3333, 0.4375], ["Ga", 0.6667, 0.6667, 0.4375], ["Ga", 0.8333, 1.0, 0.4375], ["Ga", 0.6667, 0.1667, 0.4375], ["Ga", 0.8333, 0.5, 0.4375], ["Ga", 0.0, 0.8333, 0.4375], ["Ga", 1.0, 0.3333, 0.4375], ["N", 0.0, 0.5, 0.4236], ["N", 0.1667, 0.8333, 0.4236], ["N", 0.0, 0.0, 0.4236], ["N", 0.1667, 0.3333, 0.4236], ["N", 0.3333, 0.6667, 0.4236], ["N", 0.3333, 0.1667, 0.4236], ["N", 0.5, 0.5, 0.4236], ["N", 0.6667, 0.8333, 0.4236], ["N", 0.5, 0.0, 0.4236], ["N", 0.6667, 0.3333, 0.4236], ["N", 0.8333, 0.6667, 0.4236], ["N", 0.8333, 0.1667, 0.4236], ["Ga", 0.0, 0.5, 0.3814], ["Ga", 0.1667, 0.8333, 0.3814], ["Ga", 0.0, 0.0, 0.3814], ["Ga", 0.1667, 0.3333, 0.3814], ["Ga", 0.3333, 0.6667, 0.3814], ["Ga", 0.3333, 0.1667, 0.3814], ["Ga", 0.5, 0.5, 0.3814], ["Ga", 0.6667, 0.8333, 0.3814], ["Ga", 0.5, 0.0, 0.3814], ["Ga", 0.6667, 0.3333, 0.3814], ["Ga", 0.8333, 0.6667, 0.3814], ["Ga", 0.8333, 0.1667, 0.3814], ["N", 0.1667, 0.6667, 0.3676], ["N", 0.3333, 1.0, 0.3676], ["N", 0.1667, 0.1667, 0.3676], ["N", 0.3333, 0.5, 0.3676], ["N", 0.5, 0.8333, 0.3676], ["N", 0.5, 0.3333, 0.3676], ["N", 0.6667, 0.6667, 0.3676], ["N", 0.8333, 1.0, 0.3676], ["N", 0.6667, 0.1667, 0.3676], ["N", 0.8333, 0.5, 0.3676], ["N", 0.0, 0.8333, 0.3676], ["N", 1.0, 0.3333, 0.3676], ["H", 0.3333, 1.0, 0.3456], ["H", 0.1667, 0.1667, 0.3456], ["H", 0.3333, 0.5, 0.3456], ["H", 0.5, 0.8333, 0.3456], ["H", 0.6667, 0.6667, 0.3456], ["H", 0.6667, 0.1667, 0.3456], ["H", 0.8333, 0.5, 0.3456], ["H", 0.0, 0.8333, 0.3456], ["H", 1.0, 0.3333, 0.3456], ["Ga", 0.0055, 0.4991, 0.9993], ["Ga", 0.1712, 0.8294, 0.0024], ["Ga", 0.9923, 0.9964, 0.9971], ["Ga", 0.1756, 0.3386, 0.9988], ["Ga", 0.3394, 0.6699, 0.0002], ["Ga", 0.3212, 0.1568, 0.9994], ["Ga", 0.5062, 0.5037, 0.0011], ["Ga", 0.6688, 0.8373, 0.001], ["Ga", 0.5028, 0.0087, 0.999], ["Ga", 0.6677, 0.334, 0.9989], ["Ga", 0.8402, 0.668, 0.9992], ["Ga", 0.8369, 0.1675, 0.9975], ["N", 0.1699, 0.6625, 0.0145], ["N", 0.3345, 0.9997, 0.0144], ["N", 0.1604, 0.165, 0.0125], ["N", 0.3397, 0.5041, 0.014], ["N", 0.5014, 0.8394, 0.0135], ["N", 0.4955, 0.3288, 0.0123], ["N", 0.6738, 0.6698, 0.0138], ["N", 0.8347, 0.0022, 0.014], ["N", 0.6716, 0.1707, 0.0131], ["N", 0.8374, 0.4995, 0.0128], ["N", 0.0047, 0.8354, 0.0133], ["N", 0.0065, 0.3349, 0.0128], ["Ga", 0.1668, 0.6653, 0.0564], ["Ga", 0.3342, 0.0004, 0.0562], ["Ga", 0.165, 0.1661, 0.0552], ["Ga", 0.3336, 0.5003, 0.0561], ["Ga", 0.5001, 0.8347, 0.0558], ["Ga", 0.4992, 0.3321, 0.0553], ["Ga", 0.6682, 0.6676, 0.056], ["Ga", 0.8343, 0.0011, 0.0556], ["Ga", 0.6679, 0.1671, 0.0553], ["Ga", 0.8341, 0.4999, 0.0554], ["Ga", 0.0002, 0.8342, 0.0556], ["Ga", 0.0007, 0.3332, 0.0552], ["N", 0.0, 0.5, 0.0699], ["N", 0.1667, 0.8333, 0.0699], ["N", 0.0, 0.0, 0.0699], ["N", 0.1667, 0.3333, 0.0699], ["N", 0.3333, 0.6667, 0.0699], ["N", 0.3333, 0.1667, 0.0699], ["N", 0.5, 0.5, 0.0699], ["N", 0.6667, 0.8333, 0.0699], ["N", 0.5, 0.0, 0.0699], ["N", 0.6667, 0.3333, 0.0699], ["N", 0.8333, 0.6667, 0.0699], ["N", 0.8333, 0.1667, 0.0699], ["Ga", 0.0, 0.5, 0.1121], ["Ga", 0.1667, 0.8333, 0.1121], ["Ga", 0.0, 0.0, 0.1121], ["Ga", 0.1667, 0.3333, 0.1121], ["Ga", 0.3333, 0.6667, 0.1121], ["Ga", 0.3333, 0.1667, 0.1121], ["Ga", 0.5, 0.5, 0.1121], ["Ga", 0.6667, 0.8333, 0.1121], ["Ga", 0.5, 0.0, 0.1121], ["Ga", 0.6667, 0.3333, 0.1121], ["Ga", 0.8333, 0.6667, 0.1121], ["Ga", 0.8333, 0.1667, 0.1121], ["N", 0.1667, 0.6667, 0.1259], ["N", 0.3333, 1.0, 0.1259], ["N", 0.1667, 0.1667, 0.1259], ["N", 0.3333, 0.5, 0.1259], ["N", 0.5, 0.8333, 0.1259], ["N", 0.5, 0.3333, 0.1259], ["N", 0.6667, 0.6667, 0.1259], ["N", 0.8333, 1.0, 0.1259], ["N", 0.6667, 0.1667, 0.1259], ["N", 0.8333, 0.5, 0.1259], ["N", 0.0, 0.8333, 0.1259], ["N", 1.0, 0.3333, 0.1259], ["Ga", 0.1667, 0.6667, 0.1682], ["Ga", 0.3333, 1.0, 0.1682], ["Ga", 0.1667, 0.1667, 0.1682], ["Ga", 0.3333, 0.5, 0.1682], ["Ga", 0.5, 0.8333, 0.1682], ["Ga", 0.5, 0.3333, 0.1682], ["Ga", 0.6667, 0.6667, 0.1682], ["Ga", 0.8333, 1.0, 0.1682], ["Ga", 0.6667, 0.1667, 0.1682], ["Ga", 0.8333, 0.5, 0.1682], ["Ga", 0.0, 0.8333, 0.1682], ["Ga", 1.0, 0.3333, 0.1682], ["N", 0.0, 0.5, 0.182], ["N", 0.1667, 0.8333, 0.182], ["N", 0.0, 0.0, 0.182], ["N", 0.1667, 0.3333, 0.182], ["N", 0.3333, 0.6667, 0.182], ["N", 0.3333, 0.1667, 0.182], ["N", 0.5, 0.5, 0.182], ["N", 0.6667, 0.8333, 0.182], ["N", 0.5, 0.0, 0.182], ["N", 0.6667, 0.3333, 0.182], ["N", 0.8333, 0.6667, 0.182], ["N", 0.8333, 0.1667, 0.182], ["Ga", 0.0, 0.5, 0.2242], ["Ga", 0.1667, 0.8333, 0.2242], ["Ga", 0.0, 0.0, 0.2242], ["Ga", 0.1667, 0.3333, 0.2242], ["Ga", 0.3333, 0.6667, 0.2242], ["Ga", 0.3333, 0.1667, 0.2242], ["Ga", 0.5, 0.5, 0.2242], ["Ga", 0.6667, 0.8333, 0.2242], ["Ga", 0.5, 0.0, 0.2242], ["Ga", 0.6667, 0.3333, 0.2242], ["Ga", 0.8333, 0.6667, 0.2242], ["Ga", 0.8333, 0.1667, 0.2242], ["N", 0.1667, 0.6667, 0.2381], ["N", 0.3333, 1.0, 0.2381], ["N", 0.1667, 0.1667, 0.2381], ["N", 0.3333, 0.5, 0.2381], ["N", 0.5, 0.8333, 0.2381], ["N", 0.5, 0.3333, 0.2381], ["N", 0.6667, 0.6667, 0.2381], ["N", 0.8333, 1.0, 0.2381], ["N", 0.6667, 0.1667, 0.2381], ["N", 0.8333, 0.5, 0.2381], ["N", 0.0, 0.8333, 0.2381], ["N", 1.0, 0.3333, 0.2381], ["H", 0.3333, 1.0, 0.2601], ["H", 0.1667, 0.1667, 0.2601], ["H", 0.3333, 0.5, 0.2601], ["H", 0.5, 0.8333, 0.2601], ["H", 0.6667, 0.6667, 0.2601], ["H", 0.6667, 0.1667, 0.2601], ["H", 0.8333, 0.5, 0.2601], ["H", 0.0, 0.8333, 0.2601], ["H", 1.0, 0.3333, 0.2601], ["O", 0.8164, 0.1724, 0.6465], ["Y", 0.8406, 0.6313, 0.734], ["O", 0.3937, 0.4491, 0.7282], ["O", 0.1891, 0.3319, 0.644], ["O", 0.0848, 0.2505, 0.888], ["O", 0.2176, 0.5242, 0.9133], ["O", 0.6653, 0.8185, 0.6486], ["Y", 0.8379, 0.4878, 0.9318], ["O", 0.2748, 0.8699, 0.7766], ["Y", 0.0425, 0.9041, 0.6731], ["O", 0.8262, 0.5935, 0.7854], ["O", 0.6611, 0.8421, 0.9617], ["Y", 0.0209, 0.3048, 0.9307], ["O", 0.8792, 0.3315, 0.7881], ["O", 0.0272, 0.5056, 0.9578], ["O", 0.194, 0.0015, 0.8943], ["O", 0.0065, 0.7494, 0.8496], ["Y", 0.7513, 0.7528, 0.9345], ["O", 0.5308, 0.6697, 0.6925], ["Y", 0.2214, 0.8382, 0.8715], ["Y", 0.6639, 0.1476, 0.7359], ["O", 0.1206, 0.6035, 0.8175], ["O", 0.5848, 0.1324, 0.7819], ["Nb", 0.0189, 0.0605, 0.8038], ["O", 0.3951, 0.1958, 0.7468], ["Y", 0.3619, 0.0847, 0.798], ["Y", 0.1111, 0.9234, 0.9371], ["O", 0.5374, 0.5227, 0.6453], ["Y", 0.4728, 0.2003, 0.9365], ["O", 0.1788, 0.7995, 0.9628], ["O", 0.6966, 0.7372, 0.7524], ["Nb", 0.0694, 0.4486, 0.7918], ["O", 0.5959, 0.2802, 0.6449], ["O", 0.3482, 0.6765, 0.9593], ["O", 0.1304, 0.3789, 0.7593], ["O", 0.7187, 0.735, 0.8469], ["O", 0.1551, 0.0745, 0.831], ["O", 0.3292, 0.7365, 0.7091], ["O", 0.342, 0.6603, 0.6484], ["O", 0.7316, 0.5664, 0.9004], ["Y", 0.1538, 0.6462, 0.6677], ["Y", 0.4744, 0.6781, 0.7388], ["Nb", 0.4103, 0.1227, 0.6725], ["O", 0.5564, 0.2314, 0.8932], ["O", 0.4606, 0.9854, 0.6482], ["O", 0.4023, 0.3805, 0.91], ["Y", 0.5563, 0.7788, 0.866], ["O", 0.5873, 0.8692, 0.8201], ["Nb", 0.8299, 0.6787, 0.8671], ["O", 0.1437, 0.3685, 0.8191], ["O", 0.0516, 0.6801, 0.9108], ["O", 0.6581, 0.5195, 0.7004], ["O", 0.7019, 0.3762, 0.7399], ["O", 0.5719, 0.1469, 0.6956], ["Y", 0.3553, 0.4568, 0.6754], ["Y", 0.5316, 0.8863, 0.9345], ["O", 0.8591, 0.1791, 0.9591], ["O", 0.7194, 0.2284, 0.8362], ["Y", 0.7021, 0.6904, 0.7974], ["Y", 0.1949, 0.242, 0.7354], ["O", 0.1318, 0.8033, 0.6455], ["Y", 0.523, 0.3789, 0.8671], ["O", 0.6369, 0.9675, 0.8921], ["O", 0.8334, 0.6899, 0.6457], ["O", 0.8567, 0.2536, 0.7084], ["O", 0.6594, 0.3464, 0.959], ["O", 0.9137, 0.0796, 0.8335], ["O", 0.1527, 0.4, 0.697], ["Nb", 0.3831, 0.5043, 0.9335], ["O", 0.9737, 0.4714, 0.6474], ["Y", 0.7177, 0.1884, 0.8806], ["O", 0.034, 0.0844, 0.7068], ["Y", 0.8376, 0.9399, 0.7332], ["O", 0.2798, 0.1115, 0.9603], ["O", 0.2631, 0.974, 0.6944], ["O", 0.8875, 0.0701, 0.7733], ["Y", 0.3526, 0.4002, 0.8025], ["O", 0.1935, 0.1779, 0.7807], ["O", 0.9601, 0.9556, 0.9578], ["Nb", 0.5237, 0.3711, 0.7334], ["O", 0.5197, 0.6777, 0.9121], ["O", 0.0166, 0.623, 0.7059], ["O", 0.9299, 0.8667, 0.8001], ["O", 0.5178, 0.5309, 0.9611], ["O", 0.4724, 0.2904, 0.8207], ["Y", 0.0289, 0.4425, 0.7259], ["O", 0.3241, 0.9333, 0.832], ["Y", 0.77, 0.3155, 0.6699], ["Y", 0.0465, 0.0533, 0.8725], ["O", 0.637, 0.9343, 0.7231], ["O", 0.2973, 0.1228, 0.6429], ["O", 0.3339, 0.6993, 0.8573], ["O", 0.503, 0.0362, 0.9591], ["O", 0.4053, 0.2777, 0.6929], ["Y", 0.0444, 0.7415, 0.7961], ["O", 0.8881, 0.8456, 0.8946], ["O", 0.7305, 0.5042, 0.8444], ["O", 0.3263, 0.823, 0.9126], ["O", 0.8816, 0.3516, 0.9049], ["O", 0.2201, 0.3725, 0.9587], ["Y", 0.0035, 0.2033, 0.6701], ["O", 0.078, 0.592, 0.7628], ["O", 0.851, 0.6634, 0.9592], ["O", 0.0198, 0.8247, 0.7468], ["O", 0.5492, 0.458, 0.7722], ["O", 0.9947, 0.0236, 0.6451], ["Nb", 0.6853, 0.6659, 0.6708], ["Y", 0.2117, 0.4595, 0.8645], ["Y", 0.7364, 0.0862, 0.8077], ["O", 0.4046, 0.4783, 0.8482], ["Y", 0.2033, 0.8155, 0.7327], ["O", 0.8383, 0.7922, 0.698], ["Y", 0.3617, 0.7712, 0.8108], ["Y", 0.694, 0.3667, 0.8026], ["O", 0.3919, 0.6111, 0.7847], ["Y", 0.516, 0.8561, 0.6769], ["Nb", 0.1883, 0.6707, 0.9347]]}, "definitions": "The barrier for holes is the channel's valence edge less the insulator's, and that for electrons is the insulator's conduction edge less the channel's. By our own rule, the glass's valence edge passes over one filled level for every 20 anions, which in oxides usually puts it 0.2 to 0.7 eV under the highest, and with nitrogen can put it further. Its conduction edge passes over up to as many empty levels that are spread over fewer than ten atoms.", "run_times": ["r²SCAN and HSE06 on the channel's crystal (4 atoms): 11 s on 16 vCPUs (Intel Xeon).", "melt, quench and vibrations of the glass with PET-MAD, 6 runs (97 atoms): 916 to 1,839 s each on 4 vCPUs (AMD EPYC, Intel Xeon).", "r²SCAN relaxation of the glass in the DFT code, 6 runs (97 atoms): 87 to 740 s each on 16 vCPUs (AMD EPYC, Intel Xeon).", "levels of the glass in the DFT code, once with HSE06 and twice with dielectric-dependent PBE0, 6 runs (97 atoms): 154 to 542 s each on 16 vCPUs (AMD EPYC, Intel Xeon).", "melt and quench of the insulator on the channel with PET-MAD, 10 runs (285 atoms): 639 to 1,618 s each on 16 vCPUs (AMD EPYC, Intel Xeon).", "r²SCAN relaxation of the stack in the DFT code, 10 runs (375 atoms): 324 to 1,164 s each on 16 vCPUs (AMD EPYC, Intel Xeon)."]}